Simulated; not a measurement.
{"formula": "V2O3F", "space_group": "C2", "property": "magnetic ground state among collinear orders", "method": {"name": "r²SCAN+U (U = 1 eV on V)", "program": "dft", "known_error": "On oxides and halides with a U in our tests, it told rightly whether a magnet has a net moment or is an antiferromagnet in 158 of 184, missed measured ordered moments by 0.3 μB on average, and gave an order to 10 of 11 that really have none. Its competing phases and elements may have used any of our builds. Put on one zero, their energies agreed within 0.13 meV per atom in nine of ten, but about one magnetic run in fifty ended in another state."}, "notes": ["The moments are spins alone, and a site's is that within a sphere whose radius is about 0.4 of its atom's shortest bond.", "A label such as V1 counts that element's sites, in the structure's order.", "In our tests on oxides, the gap in r²SCAN with a U missed measured ones by 0.5 eV on average, and was about as often too wide as too narrow."], "caution": "Some of these results are doubtful; see the notes after them.", "values": {"magnetic_order": "ferromagnetic", "kind_of_order_is_decided_in_this_method": true, "net_moment_μB_per_formula_unit": 3.0, "magnetisation_T": 0.56, "site_moments_μB": {"V1": 0.93, "V2": 0.91, "V3": 1.45, "V4": 1.48, "V5": 0.94, "O1": -0.07, "O2": -0.09, "O3": -0.06, "O4": -0.06, "O5": -0.06, "O6": -0.06, "O7": -0.08}, "list_of_orders": [{"order": "parallel spins", "energy_meV_per_magnetic_atom": 0}, {"order": "spins opposed in half of the V3–V4 pairs at 2.97 Å, none of the V2–V5 pairs at 2.98 Å, none of the V1–V5 pairs at 3.03 Å, none of the V2–V3 pairs at 3.40 Å, half of the V4–V5 pairs at 3.40 Å, half of the V1–V4 pairs at 3.41 Å and none of the V1–V3 pairs at 3.48 Å", "energy_meV_per_magnetic_atom": 8.5}, {"order": "spins opposed in all of the V3–V4 pairs at 2.97 Å, none of the V2–V5 pairs at 2.98 Å, none of the V1–V5 pairs at 3.03 Å, none of the V2–V3 pairs at 3.40 Å, all of the V4–V5 pairs at 3.40 Å, all of the V1–V4 pairs at 3.41 Å and all of the V1–V3 pairs at 3.48 Å", "energy_meV_per_magnetic_atom": 23}]}, "structure": {"cell": {"a": 8.665, "b": 6.707, "c": 8.656, "beta": 93.16}, "sites": [["V", "2a", 0, 0, 0], ["V", "2b", 0, 0.413, 0.5], ["V", "4c", 0.1248, 0.9582, 0.6256], ["V", "4c", 0.1251, 0.4578, 0.1249], ["V", "4c", 0.2496, 0.414, 0.7503], ["O", "2a", 0, 0.262, 0], ["O", "2b", 0, 0.1529, 0.5], ["O", "4c", 0.0282, 0.4587, 0.7217], ["O", "4c", 0.0281, 0.951, 0.2215], ["O", "4c", 0.2215, 0.9569, 0.0281], ["O", "4c", 0.223, 0.4526, 0.5279], ["O", "4c", 0.2471, 0.1504, 0.7498], ["F", "2a", 0, 0.66, 0], ["F", "2b", 0, 0.7545, 0.5], ["F", "4c", 0.2522, 0.7522, 0.7496]], "relaxed_in": "r²SCAN+U (U = 1 eV on V)", "starting_structure": "a calculated one from the Materials Project"}, "ground_state": {"method": "r²SCAN+U", "program": "dft", "energy_above_hull_meV_per_atom": 2}, "notes_on_the_results": {"notes": ["By their coarse meshes of k-points, the list's energies can be several meV off.", "This is the lowest state found from 40 collinear starts. The list's distances and energies, per V, are from rougher runs with fewer k-points, on the structure relaxed from parallel spins. With the two compared states relaxed and with the full k-points, the best other state lies 5.5 meV per V higher. The best other state turns over less often than the simplest orders do, as with two layers up and two down, or unevenly, as with one spin in four. Against parallel spins, the lowest of the simplest lies at +22 meV per V with the full k-points. The list leaves out further states, from +23 up.", "The electrons with a U may settle in several states, and this is the lowest that a search found in this cell."]}}